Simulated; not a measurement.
{"formula": "NaGaH3BP2O10", "space_group": "C2/c", "property": "surface energy and band edges", "of": {"face": "(1 1 -1)", "terminations": ["O (out of HO), with half a plane of O at 0.38 Å, Na at 0.69 Å, O at 0.90 Å, O at 1.02 Å, P at 1.22 Å, 2 H at 1.35 Å, P at 1.48 Å, O at 1.69 Å, O at 1.81 Å, Na at 2.01 Å, 2 O at 2.36 Å, HO at 2.73 Å and BO2 at 2.99 Å beneath it as cut", "half a plane of O, with H (out of HO) at 0.37 Å, BO2 at 0.60 Å, HP at 1.18 Å, 3 O at 1.63 Å, 2 Ga at 1.85 Å, 3 O at 2.06 Å, HP at 2.51 Å, BO2 at 3.09 Å, HO at 3.35 Å, 2 O at 3.72 Å and Na at 4.07 Å beneath it as cut"]}, "method": {"name": "r²SCAN on a slab", "program": "dft"}, "notes": ["The cut isn't flat, but goes round some atoms.", "The slab's two sides differ, so its energy and stress are their means, and any pair of numbers is in the order of the terminations.", "The slab is bare and stoichiometric. A learned potential (PET-OMat) chose its cut.", "The remaining notes are on the crystal's structure and ground state.", "The gap in r²SCAN is typically 20 to 30% too narrow, by our tests."], "caution": "Some of these results are doubtful; see the notes after them.", "values": {"mean_surface_energy_J_per_m2": null, "ionisation_energy_eV": null, "electron_affinity_eV": null}, "structure": {"cell": {"a": 10.395, "b": 8.114, "c": 9.074, "beta": 116.5}, "sites": [["Na", "4e", 0, 0.1351, 0.25], ["Ga", "4c", 0.25, 0.25, 0], ["H", "4d", 0.25, 0.25, 0.5], ["H", "8f", -0.0099, 0.3181, 0.9272], ["B", "4e", 0, 0.5298, 0.25], ["P", "8f", 0.2224, 0.0666, 0.6778], ["O", "8f", 0.0621, 0.3703, 0.9013], ["O", "8f", 0.1108, 0.4205, 0.2484], ["O", "8f", 0.1619, 0.1995, 0.5413], ["O", "8f", 0.1719, 0.1064, 0.11], ["O", "8f", 0.1743, 0.0983, 0.8105]], "relaxed_in": "r²SCAN", "starting_structure": "a measured one from the Crystallography Open Database", "slab": {"atoms": 108, "thickness_A": 17.3, "surface_cell": {"a": 6.59, "b": 9.15, "gamma": 100.0}}}, "ground_state": {"method": "r²SCAN", "program": "dft", "energy_above_hull_meV_per_atom": 0, "magnetic_order": "none"}, "notes_on_the_results": {"notes": ["As cut, the slab has an electric field inside, from a polar cut or from charge that passes between its sides, and it wasn't relaxed. Another termination of this face needn't have one. Such a field tilts a slab's levels, and makes its energy depend on its thickness. So its figures are unreliable, and none is given as a value.", "The cut breaks 6.7 Na–O (2.47 to 2.62 Å), 3.4 Ga–O (1.93 to 1.97 Å), 1.7 B–O (1.46 Å) and 1.7 H–O (1.21 Å) bonds per nm², besides 1.7 H···O (1.98 Å) hydrogen bonds, for the two new faces together.", "The remaining notes are on the crystal's structure and ground state.", "Learned potentials relaxed some other structures of this formula and put them higher, and DFT didn't calculate them, so one may still be lower."], "on_the_method": {"known_error": "None applies, since it gives no value."}}, "run_times": {"this_property": ["The learned potential PET-OMat, first guess at the structure, which DFT may not use (36 atoms): 10 s on 4 vCPUs (Intel Xeon).", "The learned potential PET-OMat, screening and relaxations of candidate slabs, 7 runs: from 12 s (at most 128 atoms) to 20 min (at most 128 atoms, 11 faces) on 16 vCPUs (AMD EPYC), summing to 52 min.", "r²SCAN relaxation in a fixed cell, 4 runs (4 k-points, cell with vacuum): from 46 s (108 atoms, 8 steps) to 3.4 min (216 atoms, 14 steps) on 16 vCPUs, summing to 7.4 min.", "r²SCAN single point, 19 runs: from 7 s (36 atoms, 48 k-points) to 5.5 min (108 atoms, 54 k-points, cell with vacuum) on 16 vCPUs (AMD EPYC), summing to 27 min.", "r²SCAN single point, 2 runs (36 atoms, 36 k-points): 15 to 16 s each on 4 vCPUs (AMD EPYC).", "r²SCAN single point with band energies, 2 runs (bands at 14 k-points, cell with vacuum): 2.4 min (180 atoms, 6 k-points) and 3.1 min (216 atoms, 4 k-points) on 16 vCPUs (AMD EPYC).", "r²SCAN single point with band energies, 2 runs (36 atoms, bands at 1 k-point): 9 s (16 k-points) and 11 s (30 k-points) on 4 vCPUs (AMD EPYC).", "HSE06 single point with band energies (36 atoms, 16 k-points, bands at 1 k-point): 17 s on 16 vCPUs (AMD EPYC).", "HSE06 single point (108 atoms, 4 k-points, cell with vacuum): 1.9 min on 16 vCPUs (AMD EPYC).", "Together these used 25 vCPU-hours.", "These runs were for 6 cuts of its faces together."]}}